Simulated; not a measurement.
{"formula": "Ce2NpO6", "space_group": "P-3m1", "property": "magnetic ground state among collinear orders", "method": {"name": "r²SCAN", "program": "dft", "known_error": "On compounds of Ce, Yb and the actinides in our tests, it told rightly whether a magnet has a net moment or is an antiferromagnet in 29 of 41, and gave moments to 30 of 43 that have no magnetic order."}, "notes": ["The moments are spins alone, and a site's is that within a sphere whose radius is about 0.4 of its atom's shortest bond.", "A label such as O2 counts that element's sites, in the structure's order.", "The values with spin–orbit coupling rest on a further run, with no atom moved and the spins started along c. All the others leave it out. A small change in an actinide's spin doesn't show that the coupling matters little.", "A partly filled 5f shell has several states in r²SCAN, and a calculation can end in one that is up to 0.1 eV per atom above the lowest, with another gap and another ranking of the magnetic orders.", "The moments on neptunium are the spins alone, without the orbital moment, which opposes the spin and is usually as large or larger. The real moments on neptunium, and their order, may be quite different, or they may vanish.", "The fillings of the 5f orbitals in these states weren't compared, so some of the difference between them may not be a coupling of the spins.", "r²SCAN puts the filled 5f levels of neptunium too high and the empty ones too low, so the real gap may be much wider than r²SCAN's, as it was by 1.5 to 2 eV in our tests of three dioxides.", "The ground state's two gaps alone don't show whether spin–orbit coupling has inverted the bands.", "With spin–orbit coupling a gap in r²SCAN is usually too narrow, unless the bands are inverted, so it needn't be nearer the real one than the gap without."], "caution": "Some of these results are doubtful; see the notes after them.", "values": {"magnetic_order": "ferromagnetic", "kind_of_order_is_decided_in_this_method": true, "net_moment_μB_per_formula_unit": 3.0, "magnetisation_T": 0.29, "site_moments_μB": {"Ce": 0.07, "Np": 2.6, "O2": -0.04}, "with_spin_orbit": {"sizes_of_spin_moments_μB": {"Np": 2.46}, "net_spin_moment_μB_per_formula_unit": 2.84}, "without_it_on_the_same_k_points": {"sizes_of_spin_moments_μB": {"Np": 2.6}, "net_spin_moment_μB_per_formula_unit": 3.0}, "list_of_orders": [{"order": "parallel spins", "energy_meV_per_magnetic_atom": 0}, {"order": "spins opposed in 2/3 of the Np–Np pairs at 3.84 Å, 2/3 at 6.66 Å and all at 9.39 Å", "energy_meV_per_magnetic_atom": 16.4}, {"order": "spins opposed in 2/3 of the Np–Np pairs at 3.84 Å, 2/3 at 6.66 Å and none at 9.39 Å", "energy_meV_per_magnetic_atom": 16.6}, {"order": "spins opposed in 2/3 of the Np–Np pairs at 3.84 Å, 1/3 at 6.66 Å and all at 9.39 Å", "energy_meV_per_magnetic_atom": 16.6}]}, "structure": {"cell": {"a": 3.828, "c": 9.465}, "sites": [["Ce", "2d", "1/3", "2/3", 0.3334], ["Np", "1a", 0, 0, 0], ["O", "2c", 0, 0, 0.2479], ["O", "2d", "1/3", "2/3", 0.0808], ["O", "2d", "1/3", "2/3", 0.5835]], "relaxed_in": "r²SCAN", "starting_structure": "a guess, made by putting other elements into another crystal's structure, and relaxing or resizing it with learned potentials"}, "ground_state": {"method": "r²SCAN", "program": "dft", "energy_above_hull_meV_per_atom": 0}, "notes_on_the_results": {"notes": ["By their coarse meshes of k-points, the list's energies can be several meV off.", "This is the lowest state found from seven collinear starts. The list's distances and energies, per Np, are from rougher runs with fewer k-points, on the structure relaxed from parallel spins. With the two compared states relaxed and with the full k-points, the best other state lies 22 meV per Np higher. The list leaves out further states, from +17.8 up."]}}